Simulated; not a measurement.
{"material": "amorphous SiO₂/largely crystalline HfO₂ with an oxide layer of 75% Rb and 25% Ge", "family": "dipole layers between amorphous silica and largely crystalline hafnia", "design": {"dopant": "Rb", "codopant": "Ge", "share": 25}, "added_cations_1e14_per_cm2": {"Ge": 1.81, "Rb": 5.44}, "method": "Learned potentials made this structure. NEP89 quenched the two films, and PET-MAD relaxed them, and then, with every mass set to 25 u, melted the middle of the stack at 5000 K, held it at 3200 K for 4.5 ps, cooled it to 1400 K in 9 ps and then to 100 K, and relaxed it. r²SCAN at 500 eV (PAW, Γ point, dipole correction) then relaxed it for up to 12 steps, towards 0.12 eV/Å. Atoms tagged 0 stayed where the potentials put them, and those tagged 2 moved as one body. The undoped stacks' and crystalline oxides' values were calculated beforehand in the DFT code, with the same PAW files. A threshold shift is the vacuum step of a blank, which is the same stack with a layer of HfO₂, less this stack's.", "check_against_measurements": "This method missed its check: for six elements, differences between mean shifts were 0.32 V off, where 0.25 was allowed and predicting no change gives 0.44. That supports a large change's direction, and not its size. The other quantities are unchecked. No measured shift was compared for Ge. No measured shift was compared for Rb.", "limits": "There is no silicon channel, gate metal or fixed charge, and the layer was put at the interface by hand. The potentials have no explicit long-range electrostatics. PET-MAD's energies favour large dipoles more than r²SCAN's do, so it probably exaggerates differences between layers. The slab's free faces can set its gap. The melt's height is fixed by an assumed volume for each oxide, which the added thickness mostly repeats.", "note": "This is one small glass. Its step scatters from glass to glass by 0.6 to 1.2 V, depending on the layer, so only the mean of many is a prediction. A state's shares are as the DFT code divides it among the atoms, and another division would give other shares.", "zero_of_the_shifts": "The blank only adds HfO₂ to HfO₂, which should shift nothing, yet its vacuum step lies 0.26 ± 0.05 V from that of the stack with no layer, for an unknown cause. So the zero of these shifts is unsure by about that much, and those from the blank were mostly more negative than the measured ones.", "threshold_shift_of_all_cells_V": {"mean": -1.638, "standard_error": 0.102, "cells": 123, "mean_from_the_stack_with_no_layer": -1.373}, "r2SCAN": {"vacuum_step_hafnia_less_silica_eV": 0.941, "slab_gap_eV": 3.394, "highest_filled_state_shares": {"O": 0.95, "Si": 0.0, "Hf": 0.05, "Rb": 0.0, "Ge": 0.0}, "lowest_empty_state_shares": {"O": 0.7, "Si": 0.21, "Hf": 0.0, "Rb": 0.08, "Ge": 0.01}, "threshold_shift_V": -2.837, "largest_force_left_eV_per_angstrom": 0.103, "dopants": {"Ge": {"effective_coordination_number": 3.87, "oxygen_bond_angstrom": 1.752, "share_of_its_oxygens_on_Si": 0.43, "share_of_its_oxygens_on_Hf": 0.43}, "Rb": {"effective_coordination_number": 5.61, "oxygen_bond_angstrom": 2.993, "share_of_its_oxygens_on_Si": 0.7, "share_of_its_oxygens_on_Hf": 0.37}}, "Si_O_Si_bridges": 44, "oxygens_on_one_Si": 8, "O_O_bonds": 0}, "structure_from_the_learned_potentials": {"cell_angstrom": [10.5, 10.5, 29.0], "elements": "O O O O Si Si O Si Si Si Si O O Si O O O O Si O O O Si O O O Si Si O Si Si Si Si O O O O Si O O O Si O Si O O O O Si O O O O O O Si Si O Si O O O O O Si O O O O Si O O Hf O O O O O O O O O O O O O O Hf O Hf O Hf O O Hf O O O O O Hf Hf O Hf O O O O O Hf O Hf Hf Hf O Hf O Hf O Hf O O O O O O Hf Hf Hf O Hf O O O Hf Hf Hf O O O O Hf Hf O O Rb O O Rb O O O Rb Rb Ge Rb O Rb Ge", "tags": "111001101011111101001001001001000101011101111011100000110100111010100101112111121122211222112212121121212222222112221212121211122212112121121112111111111111111", "positions_angstrom": [[1.739, 4.36, 10.955], [3.754, 8.695, 12.909], [0.916, 6.292, 12.537], [1.158, 9.436, 7.106], [10.282, 9.322, 7.913], [6.562, 6.228, 12.392], [2.56, 9.92, 16.391], [3.871, 9.848, 6.421], [1.022, 4.633, 12.436], [7.702, 5.45, 6.372], [3.428, 0.344, 9.258], [4.058, 7.34, 10.501], [0.48, 6.48, 9.957], [8.459, 8.598, 12.534], [8.313, 10.218, 12.16], [10.016, 4.046, 12.127], [6.388, 6.367, 6.173], [9.822, 1.276, 10.705], [8.786, 3.986, 8.765], [4.925, 8.612, 6.251], [10.357, 4.216, 8.981], [4.45, 1.598, 8.742], [5.206, 7.167, 6.934], [10.026, 1.526, 13.355], [5.641, 7.363, 8.499], [8.546, 9.056, 5.333], [0.756, 0.465, 13.584], [4.771, 2.083, 7.229], [7.656, 3.997, 5.638], [1.091, 5.012, 9.611], [1.164, 9.407, 5.495], [3.706, 4.853, 7.829], [9.131, 0.048, 5.736], [4.724, 4.992, 9.068], [3.899, 6.18, 6.893], [7.16, 7.781, 12.067], [9.299, 10.493, 7.365], [8.454, 3.936, 11.781], [1.851, 8.365, 11.057], [6.05, 10.153, 17.167], [9.624, 7.906, 7.452], [0.616, 0.287, 10.473], [0.013, 9.931, 14.597], [8.983, 1.222, 12.137], [3.969, 10.011, 10.541], [0.422, 7.996, 5.086], [1.927, 0.886, 9.667], [6.174, 5.881, 10.839], [5.138, 6.413, 9.768], [3.931, 3.467, 6.997], [6.352, 2.299, 7.097], [4.395, 0.877, 6.186], [0.125, 0.099, 5.029], [2.744, 9.601, 5.236], [7.914, 2.43, 12.225], [2.924, 0.856, 15.73], [9.46, 7.758, 5.816], [1.062, 0.013, 12.029], [7.792, 2.586, 6.443], [8.871, 6.288, 5.596], [7.807, 5.156, 12.576], [8.097, 3.853, 10.194], [5.552, 6.05, 13.558], [8.246, 1.367, 5.453], [3.452, 8.59, 11.398], [8.867, 2.793, 7.654], [1.772, 4.023, 13.653], [2.251, 5.004, 8.528], [7.91, 5.144, 7.978], [0.642, 7.342, 11.323], [3.472, 9.816, 8.008], [0.001, 9.602, 9.491], [2.046, 2.473, 18.536], [3.348, 4.326, 18.299], [1.549, 9.472, 23.968], [6.16, 7.59, 18.229], [0.572, 5.984, 20.143], [0.868, 4.282, 18.232], [5.772, 6.008, 20.203], [6.792, 5.973, 23.971], [3.263, 9.412, 20.249], [0.791, 0.763, 18.231], [1.864, 7.721, 22.151], [9.607, 9.476, 23.918], [9.603, 5.98, 23.926], [7.469, 0.365, 14.784], [0.535, 2.477, 20.02], [5.644, 0.724, 23.54], [4.394, 4.231, 21.958], [8.236, 5.977, 22.449], [5.832, 9.565, 19.808], [4.704, 7.764, 19.759], [4.394, 0.724, 21.953], [7.12, 4.226, 22.155], [7.271, 5.974, 18.826], [7.118, 0.725, 22.155], [3.268, 5.972, 20.315], [4.35, 5.984, 23.916], [8.527, 5.868, 20.389], [4.54, 1.026, 15.245], [5.648, 4.225, 23.543], [4.63, 0.662, 19.922], [7.118, 7.725, 22.158], [4.655, 4.234, 19.806], [1.867, 0.724, 22.151], [9.646, 0.725, 21.965], [9.606, 2.475, 23.92], [6.793, 9.475, 23.971], [1.864, 4.227, 22.146], [2.982, 9.473, 22.435], [4.351, 9.476, 23.908], [9.88, 0.742, 19.776], [2.046, 9.522, 18.442], [0.401, 0.723, 23.546], [9.645, 4.227, 21.966], [5.644, 7.724, 23.544], [3.374, 7.636, 18.263], [0.402, 4.224, 23.547], [8.295, 0.836, 18.458], [0.399, 7.722, 23.549], [0.568, 9.512, 19.966], [1.548, 5.97, 23.969], [8.628, 7.506, 18.458], [1.549, 2.477, 23.962], [6.081, 4.393, 18.292], [3.271, 2.554, 20.292], [7.36, 2.688, 18.486], [2.984, 5.975, 22.438], [8.234, 9.475, 22.447], [4.351, 2.476, 23.907], [9.957, 4.218, 19.84], [6.792, 2.475, 23.967], [6.714, 2.394, 16.555], [3.364, 0.753, 18.456], [8.236, 2.475, 22.446], [10.021, 7.762, 19.848], [2.983, 2.476, 22.433], [5.774, 2.322, 19.696], [8.515, 2.598, 20.295], [9.646, 7.722, 21.965], [2.434, 2.207, 16.482], [2.025, 5.99, 18.729], [7.473, 9.284, 18.398], [4.393, 7.723, 21.955], [2.14, 0.931, 14.228], [6.884, 9.814, 9.56], [8.62, 4.302, 18.26], [8.801, 9.31, 16.797], [3.769, 2.544, 12.332], [9.775, 8.112, 11.73], [0.91, 7.69, 18.214], [8.554, 9.433, 20.239], [5.224, 8.21, 15.16], [1.724, 7.687, 14.912], [6.185, 0.863, 15.961], [4.578, 4.178, 15.702], [8.503, 8.365, 14.129], [10.326, 3.428, 15.653], [8.81, 9.749, 15.187]]}, "structure_after_r2SCAN": {"cell_angstrom": [10.5, 10.5, 29.0], "elements": "O O O O Si Si O Si Si Si Si O O Si O O O O Si O O O Si O O O Si Si O Si Si Si Si O O O O Si O O O Si O Si O O O O Si O O O O O O Si Si O Si O O O O O Si O O O O Si O O Hf O O O O O O O O O O O O O O Hf O Hf O Hf O O Hf O O O O O Hf Hf O Hf O O O O O Hf O Hf Hf Hf O Hf O Hf O Hf O O O O O O Hf Hf Hf O Hf O O O Hf Hf Hf O O O O Hf Hf O O Rb O O Rb O O O Rb Rb Ge Rb O Rb Ge", "tags": "111001101011111101001001001001000101011101111011100000110100111010100101112111121122211222112212121121212222222112221212121211122212112121121112111111111111111", "positions_angstrom": [[1.796, 4.338, 10.932], [3.826, 8.762, 12.924], [1.076, 6.289, 12.537], [1.158, 9.436, 7.106], [10.282, 9.322, 7.913], [6.666, 6.262, 12.34], [3.162, 9.94, 16.287], [3.871, 9.848, 6.421], [1.128, 4.631, 12.427], [7.702, 5.45, 6.372], [3.457, 0.347, 9.252], [4.169, 7.346, 10.572], [0.534, 6.471, 9.97], [8.629, 8.594, 12.562], [8.524, 10.212, 12.193], [10.102, 4.112, 12.106], [6.388, 6.367, 6.173], [9.954, 1.301, 10.745], [8.786, 3.986, 8.765], [4.925, 8.612, 6.251], [10.353, 4.241, 8.968], [4.45, 1.598, 8.742], [5.206, 7.167, 6.934], [10.36, 1.502, 13.351], [5.641, 7.363, 8.499], [8.546, 9.056, 5.333], [1.148, 0.466, 13.497], [4.771, 2.083, 7.229], [7.656, 3.997, 5.638], [1.104, 4.995, 9.62], [1.164, 9.407, 5.495], [3.706, 4.853, 7.829], [9.131, 0.048, 5.736], [4.728, 5.007, 9.074], [3.899, 6.18, 6.893], [7.311, 7.802, 12.086], [9.299, 10.493, 7.365], [8.55, 3.911, 11.798], [1.95, 8.348, 11.02], [6.723, 10.168, 17.115], [9.624, 7.906, 7.452], [0.718, 0.316, 10.43], [0.421, 9.805, 14.365], [9.207, 1.212, 12.228], [4.013, 10.015, 10.519], [0.422, 7.996, 5.086], [1.959, 0.916, 9.544], [6.327, 5.944, 10.761], [5.187, 6.417, 9.774], [3.931, 3.467, 6.997], [6.352, 2.299, 7.097], [4.395, 0.877, 6.186], [0.125, 0.099, 5.029], [2.744, 9.601, 5.236], [8.12, 2.408, 12.329], [3.475, 0.879, 15.623], [9.46, 7.758, 5.816], [1.365, 0.084, 11.913], [7.792, 2.586, 6.443], [8.871, 6.288, 5.596], [7.836, 5.118, 12.556], [8.139, 3.784, 10.212], [5.6, 6.106, 13.46], [8.246, 1.367, 5.453], [3.525, 8.618, 11.416], [8.867, 2.793, 7.654], [1.886, 3.995, 13.619], [2.251, 5.004, 8.528], [7.91, 5.144, 7.978], [0.758, 7.326, 11.33], [3.472, 9.816, 8.008], [0.042, 9.624, 9.482], [2.842, 2.524, 18.475], [4.147, 4.361, 18.233], [2.409, 9.528, 23.887], [6.948, 7.634, 18.153], [1.409, 6.038, 20.071], [1.666, 4.344, 18.149], [6.612, 6.063, 20.139], [7.652, 6.03, 23.89], [4.086, 9.476, 20.159], [1.56, 0.822, 18.163], [2.724, 7.778, 22.07], [10.467, 9.533, 23.837], [10.463, 6.038, 23.844], [8.01, 0.44, 14.716], [1.364, 2.538, 19.945], [6.504, 0.781, 23.458], [5.254, 4.288, 21.877], [9.096, 6.034, 22.368], [6.643, 9.621, 19.749], [5.517, 7.811, 19.682], [5.254, 0.781, 21.872], [7.98, 4.283, 22.074], [8.083, 6.029, 18.759], [7.979, 0.782, 22.074], [4.115, 6.033, 20.219], [5.21, 6.04, 23.835], [9.38, 5.931, 20.292], [5.104, 1.012, 15.133], [6.508, 4.282, 23.462], [5.418, 0.712, 19.829], [7.978, 7.782, 22.076], [5.474, 4.286, 19.735], [2.727, 0.781, 22.07], [10.506, 0.782, 21.884], [10.466, 2.532, 23.839], [7.653, 9.532, 23.89], [2.724, 4.284, 22.064], [3.842, 9.53, 22.354], [5.211, 9.533, 23.827], [10.673, 0.801, 19.698], [2.825, 9.572, 18.39], [1.261, 0.78, 23.465], [10.505, 4.284, 21.885], [6.504, 7.781, 23.462], [4.174, 7.697, 18.176], [1.262, 4.281, 23.465], [9.071, 0.887, 18.358], [1.259, 7.779, 23.468], [1.383, 9.564, 19.891], [2.408, 6.027, 23.888], [9.42, 7.58, 18.386], [2.409, 2.534, 23.881], [6.879, 4.452, 18.225], [4.101, 2.59, 20.2], [8.14, 2.726, 18.423], [3.844, 6.032, 22.356], [9.094, 9.532, 22.366], [5.211, 2.533, 23.826], [10.774, 4.275, 19.757], [7.653, 2.532, 23.886], [7.309, 2.408, 16.533], [4.151, 0.803, 18.337], [9.096, 2.532, 22.364], [10.826, 7.808, 19.769], [3.843, 2.533, 22.352], [6.586, 2.368, 19.633], [9.342, 2.643, 20.198], [10.506, 7.779, 21.884], [3.096, 2.257, 16.372], [2.834, 6.041, 18.668], [8.238, 9.338, 18.348], [5.253, 7.78, 21.874], [2.518, 0.954, 14.181], [6.919, 9.747, 9.76], [9.413, 4.332, 18.178], [9.494, 9.351, 16.701], [4.116, 2.838, 12.549], [9.904, 8.103, 11.713], [1.698, 7.734, 18.131], [9.379, 9.502, 20.146], [5.498, 8.292, 15.236], [2.011, 7.617, 15.023], [6.739, 0.898, 15.926], [5.386, 4.296, 15.761], [8.728, 8.345, 14.145], [10.909, 3.206, 15.791], [9.268, 9.741, 15.101]]}, "run_times": ["melt and quench of 2 cells with the learned potential PET-MAD, 64 runs (159 atoms): 2,054 to 6,371 s each on 4 vCPUs (AMD EPYC, Intel Xeon).", "r²SCAN relaxation, 125 runs (159 atoms): 105 to 773 s each on 16 vCPUs (AMD EPYC, Intel Xeon).", "HSE06 single point, 4 runs (159 atoms): 440 to 1,208 s each on 16 vCPUs (AMD EPYC, Intel Xeon)."]}